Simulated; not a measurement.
{"formula": "Al2VF9", "space_group": "P-3m1", "property": "band gap", "method": {"name": "HSE06, without phonons or spin–orbit coupling", "program": "dft", "known_error": "In our tests on 44 magnetic insulators of 3d metals, HSE06 missed the measured gap, mostly an edge of absorption, by 0.7 eV on average, and was usually too wide."}, "notes": ["The least direct gap is taken within one spin.", "Excitations within a partly filled d shell can absorb light far below this gap.", "The remaining notes are on the crystal's structure and ground state.", "r²SCAN+U can choose the wrong magnetic order, or give one to a crystal that really has none."], "caution": "The crystal's structure or ground state is in some doubt; see the notes after the results.", "values": {"band_gap_eV": 3.58, "gap_type": "indirect", "valence_top_at": "M", "conduction_bottom_at": "Γ", "least_direct_gap_eV": 3.72, "least_direct_gap_at": "L", "sizes_of_the_largest_moments_within_atomic_spheres_μB": {"V": 1.55}}, "structure": {"cell": {"a": 5.207, "c": 6.418}, "sites": [["Al", "2d", "1/3", "2/3", 0.3427], ["V", "1a", 0, 0, 0], ["F", "3f", 0.5, 0, 0.5], ["F", "6i", 0.1723, 0.8277, 0.178]], "relaxed_in": "r²SCAN+U (U = 1 eV on V)", "starting_structure": "a calculated one, made by putting other elements into a structure from the Materials Project or the Crystallography Open Database and relaxing it with the learned potential PET-OMat"}, "ground_state": {"method": "r²SCAN+U", "program": "dft", "energy_above_hull_meV_per_atom": 22, "band_gap_eV": 1.78, "magnetic_order": "ferromagnetic", "kind_of_order_is_decided_in_this_method": false}, "notes_on_the_results": {"notes": ["Both edges belong to the majority spin.", "The remaining notes are on the crystal's structure and ground state.", "The magnetic order is undecided, since the lowest states are too close to rank with confidence.", "The gap depends on the order: in r²SCAN+U and on the same k-points, another state, with opposed spins and no net moment, has a gap that is 0.10 eV wider."]}, "run_times": {"this_property": ["HSE06 single point with band energies (12 atoms, 48 k-points, bands at 6 k-points, spin-polarised): 23 s on 16 vCPUs (Intel Xeon 6975P-C)."]}}